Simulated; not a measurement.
{"formula": "Au14InGe", "space_group": "Amm2", "property": "orbital make-up of the electronic states", "method": {"name": "r²SCAN, with Löwdin's projections of the states", "program": "our DFT code", "known_error": "In our tests on 61 crystals, our DFT code and VASP agreed within 0.05 eV on a centre and 1 point on a share nine times in ten, but another choice of orbitals often changes a share by 10 to 60% of itself, and typically moves a centre by 0.1 eV, or by 0.3 for an early metal's d and 0.7 for a metal's p."}, "notes": ["Our DFT code projects the states on free atoms' orbitals, made orthogonal by Löwdin's method, and our own script averages over energy, so counts and shares are approximate.", "A shell's centre is the mean energy of the middle 80% of its filled states, over all its element's atoms, and its marks are the means around their 10% and 90% points. Its count includes its share of the bonds, so a formally empty shell has one too.", "Energies are from the Fermi level, and states are counted down to −12 eV, or −17 for In 5s, In 5p, Ge 4s and Ge 4p. A shell may have gaps between its marks, so its centre is a mean and needn't be a level. Weight in a distant band can pull a mark far out, and the centre too.", "Densities of states are of both spins, and are converged to about 5%, except beside narrow peaks and in dips. Those at the Fermi level are averaged over about 0.1 eV, so beside a steep edge they take in its tail.", "These states are calculated without spin–orbit coupling, which would split Au 5d and In 5p."], "caution": "Some of these results are doubtful; see the notes after them.", "structure": {"cell": {"a": 9.565, "b": 5.932, "c": 10.052}, "sites": [["Au", "2a", 0, 0, 0], ["Au", "2a", 0, 0, 0.5003], ["Au", "4c", 0.2499, 0, 0.1677], ["Au", "4c", 0.2494, 0, 0.6684], ["Au", "4d", 0, 0.2505, 0.7494], ["Au", "4e", 0.5, 0.2493, 0.2496], ["Au", "8f", 0.2496, 0.2484, 0.4184], ["In", "2b", 0.5, 0, 0.9981], ["Ge", "2b", 0.5, 0, 0.499]], "relaxed_in": "r²SCAN", "starting_structure": "a calculated one from the Alexandria database"}, "values": {"filled_shells": {"Au 5d": {"electrons_per_atom": 9.7, "centre_eV": -4.35, "lower_mark_eV": -6.3, "upper_mark_eV": -2.4}, "In 5s": {"electrons_per_atom": 1.3, "centre_eV": -6.18, "lower_mark_eV": -9.9, "upper_mark_eV": -0.9}, "In 5p": {"electrons_per_atom": 2.3, "centre_eV": -4.66, "lower_mark_eV": -8.9, "upper_mark_eV": -0.7}, "Ge 4s": {"electrons_per_atom": 1.7, "centre_eV": -7.95, "lower_mark_eV": -10.8, "upper_mark_eV": -1.5}, "Ge 4p": {"electrons_per_atom": 2.8, "centre_eV": -4.14, "lower_mark_eV": -7.7, "upper_mark_eV": -0.6}}, "states_at_the_fermi_level_per_eV_per_atom": 0.25, "mean_states_per_eV_per_atom_in_ranges_from_the_fermi_level": {"−1.5 to 0 eV": 0.32, "−0.3 to 0 eV": 0.27, "0 to 0.3 eV": 0.28, "0 to 1.5 eV": 0.28}, "shares_at_the_fermi_level_percent": {"Au 5d": 26, "Ge 4p": 10, "In 5p": 8, "In 5s": 2, "Ge 4s": 2, "the rest": 51}, "states_at_the_fermi_level_per_eV_per_atom_of_its_element": {"Au 5d": 0.075, "In 5s": 0.1, "In 5p": 0.32, "Ge 4s": 0.067, "Ge 4p": 0.41}}, "ground_state": {"method": "r²SCAN", "program": "our DFT code", "energy_above_hull_meV_per_atom": 50, "magnetic_order": "none"}, "notes_on_the_results": {"notes": ["Within 1.5 eV of the Fermi level the density of states, per eV and atom and averaged over about 0.1 eV, is highest (0.40) at the lower end of that range. Within 1.5 eV of the Fermi level it is lowest (0.24) at −0.10 eV.", "The rest of the states lies in shells that aren't named, such as most elements' outer s, or in no orbital, as between the atoms. At the Fermi level it is so large that the named shells are a poor description. Most metals' empty p shells aren't projected on, so their neighbours' counts and shares take in part of that weight."]}, "run_times": {"this_property": ["Our DFT code, r²SCAN single point with density of states (16 atoms, 196 k-points, 1,183-point k-mesh for the density of states): 3.0 min on 16 vCPUs (Intel Xeon)."]}}